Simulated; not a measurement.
{"property": "capture of carriers at a defect's level", "host": "α-Al₂O₃", "formula": "Al2O3", "space_group": "R-3c", "defect": "F on a site of O next to Y on a site of Al", "symbol": "F_O–Y_Al", "level": "(0/-1)", "method": "Every value is calculated by DFT, and not measured, in our plane-wave PAW DFT code. Each is under its method's name: the screened hybrid HSE06; DD-r²SCAN, which is r²SCAN with a share of 1/ε∞ = 0.322 of unscreened exact exchange; the middle-range hybrid HISS; or plain r²SCAN, whose gap is too narrow. The cell has 190 sites, on r²SCAN's lattice, with one mean-value k-point and smooth cutoffs centred on 510 eV (HSE06 and HISS) and 570 eV (DD-r²SCAN and r²SCAN). Each charge's start came from a search of many sites, shapes and spins in r²SCAN and HSE06, on an earlier build. HSE06 relaxed those starts. To find two states that a downhill path joins, one charge's structure is then given the other charge and relaxed. Each method relaxed both states at those spins, and followed each along the line through the minima, with closed shells kept unpolarised. Lower electronic states were searched for at both minima's structures, and not at the other points. The points take a looser SCF tolerance than the default, which moved a test's energy by under 0.2 meV. Where the carrier leaves its orbital on the defect, the difference of the two curves is extended as a straight line. Levels have Kumagai and Oba's correction (Phys. Rev. B 89, 195205), and count from that method's own band edges. The ions beyond the cell are added, as a second vibration that a point charge displaces, to the relaxation energies, Huang–Rhys factors, light, barriers and cross-sections. Cross-sections follow Alkauskas, Yan and Van de Walle (Phys. Rev. B 90, 075202), on each method's anharmonic curves. All take HSE06's electron–phonon coupling with the bands within 26 meV of the edge, uncorrected for the cell's charge, and a point charge's Sommerfeld factor at HSE06's harmonic mean mass. That analysis is by our own code. There is no spin–orbit coupling, dispersion term, vibrational entropy or narrowing of the gap by vibrations.", "lab_check": {"result": "This kind missed most of the marks that were set before it was compared with measurements. Only its levels passed. The figures are HSE06's, mostly for Si, Ge and GaN, and no gate oxide or silicon nitride was checked.", "levels": "Passed in HSE06 and DD-r²SCAN, and missed in the other two. 55 of 57 were found, and missed by 0.13 eV on average (10% of the gap), and by up to 0.67. DD-r²SCAN's missed by 0.13, HISS's by 0.18 and r²SCAN's by 0.28. Differences within a host missed by 0.14 eV, which is 90% of their mean size, though those over 0.2 eV had the right sign in 93% of pairs. The only three in oxides (Ga₂O₃ and ZnO) were all about 0.4 eV too shallow (34 to 71% of their depth). HSE06's gaps of GaN and AlN are 8% too narrow, and the other hybrids' 5 to 16% too wide. Oxides' gaps may be further off.", "relaxation_energies": "Missed. 20 were too large by 0.17 eV on average (53% of the measured mean), as an offset and not a factor, and the other hybrids' were larger still. In GaN about 0.07 eV of that comes from how the measured ones are defined. Changes within a host were good to 28%, and those over 0.1 eV had the right sign in 96% of pairs. Ten phonon energies were 37% too low, largely as they leave out the ions beyond the cell.", "light": "Missed. All 16 energies were too low, by 0.45 eV on average (17%; DD-r²SCAN's missed by 12% and HISS's by 11%) and by up to 1.3 in ZnO, though changes over 0.2 eV within a host all had the right sign. Ten widths in GaN were within 11% on average, but their order was unreliable.", "cross_sections": "Missed badly. 30 of 44 got a value. The 16 that release under three times their relaxation energy were off by a median factor of 10, and by up to 10⁵. The other 14 were off by a median factor of about 6,000, and by up to 10¹⁰ or more, nearly all too low, as were all 7 at attractive centres.", "barriers": "Missed. The cross-sections' own had a value for only 11, which missed by 0.02 eV on average, or as much as their size. Of the 16 classical barriers on the curves, 8 were under 0.1 eV, and the rest were 0.12 to 2.3 eV. So a high barrier or a small cross-section here doesn't show that the real capture is slow."}, "known_error": "A random sample, of 69 levels of 25 defects, was repeated in HSE06 in a cell about twice as large, at one k-point. In gaps over 2 eV the levels moved by 0.3% of the gap on average, the relaxation energies by 1.5% of their mean and the barriers by 5% of theirs. In narrower gaps those were 1.3%, 7% and 27%, the last mostly in a few cases. Cross-sections typically moved under twofold, but at worst by over 10⁵ (in Ge). By the later, fuller set of those repeats, about one in nine distances between the minima, and one in seven Huang–Rhys factors, moved by 10% or more. Searching 26 crossings in all coordinates changed their barriers by about 20% of their mean, and lowered 5 by over 0.1 eV. In a small cell, VASP's HSE06 repeated 172 sums of the two relaxation energies to 0.3% of their mean in the wider gaps, and to 0.5% in the narrower. In one more it ended in another electronic state, and was 55% higher. A barrier that rests on an extended curve is rough. Searching 61 defects again, with three times the random moves, found a lower state at 7 of their 183 stable charges (4%).", "definitions": "Q is the mass-weighted distance along the straight line from the higher charge's minimum (x = 0) to the lower's (x = 1). A charge's relaxation energy is its energy at the other's structure above its own minimum. Its phonon energy is from the cell's curvature along Q about that minimum, and its Huang–Rhys factor counts the phonons in its relaxation. A barrier on the curves is the least classical energy at which the two states meet, with the carrier at its band's edge. Tunnelling or a crossing off the line can make a real activation energy far lower, and a repulsive centre's field adds to it. Marcus's is (released − λ)²/4λ, for the mean relaxation energy λ, where the two are within twofold. A capture is inverted if it releases more than the final charge's relaxation energy. Light's energies are vertical ones, between the level and that band's edge. They're given where they lie in the gap and both charges keep the carrier on the defect, and don't show that it glows. A width is at half height, for a Gaussian. It takes one vibration along the line for all those in the cell, and so is narrower than they would give wherever soft and stiff ones both take part. A cross-section is for direct capture by many phonons alone, into one final structure, and is the coefficient over √(3kT/m), with the density-of-states mass. It leaves out capture through excited or hydrogen-like states, other vibrations, Auger capture and light, so a real one can be far larger. The carrier is taken to be in its band, though many oxides trap holes by themselves. A host's atom between the sites, with an empty site beside it, has sometimes just swung aside by about 1 Å, with its bonds whole. A small v is a vacancy.", "notes_with_values_in_HSE06_unless_they_name_another_method": ["Some of these results are doubtful; see the notes after them."], "band_gap_eV": {"HSE06": 8.11, "DD-r²SCAN": 10.15, "HISS": 9.45, "r²SCAN": 7.15}, "level_above_valence_band_eV": {"HSE06": 6.57, "DD-r²SCAN": 7.84, "HISS": 7.36, "r²SCAN": 5.88}, "distance_between_the_minima_u½Å": {"HSE06": 2.67, "DD-r²SCAN": 2.58, "HISS": 2.64, "r²SCAN": 2.72}, "longest_move_of_an_atom_Å": {"HSE06": 0.46, "DD-r²SCAN": 0.44, "HISS": 0.45, "r²SCAN": 0.47}, "part_of_each_relaxation_energy_from_ions_beyond_the_cell_eV": 0.39, "states": [{"charge": 0, "net_spin_μB": 1, "structure_in_HSE06": "One F lies 0.91 Å from a 4-fold site of O, with 1 Al at 1.72 Å and 1 Y at 2.10 Å. One Y lies 0.36 Å from a 6-fold site of Al, with 6 O at 2.08 to 3.02 Å and 1 F at 2.10 Å. Those two atoms are 2.10 Å apart.", "relaxation_energy_eV": {"HSE06": 1.86, "DD-r²SCAN": 1.91, "HISS": 1.94, "r²SCAN": 1.85}, "phonon_energy_meV": {"HSE06": 41, "DD-r²SCAN": 43, "HISS": 42, "r²SCAN": 40}, "Huang_Rhys_factor": {"HSE06": 40.0, "DD-r²SCAN": 39.0, "HISS": 40.0, "r²SCAN": 40.0}}, {"charge": -1, "net_spin_μB": 0, "structure_in_HSE06": "One F lies between the sites, with 1 Al at 1.71 Å and 1 Y at 2.13 Å. One Y lies 0.36 Å from a 6-fold site of Al, with 6 O at 2.11 to 3.03 Å and 1 F at 2.13 Å. A 4-fold site of O is empty, 1.31 Å from the F and 1.57 Å from the Y. Those two atoms are 2.13 Å apart.", "relaxation_energy_eV": {"HSE06": 1.7, "DD-r²SCAN": 1.83, "HISS": 1.89, "r²SCAN": 1.62}, "phonon_energy_meV": {"HSE06": 43, "DD-r²SCAN": 46, "HISS": 46, "r²SCAN": 42}, "Huang_Rhys_factor": {"HSE06": 34.0, "DD-r²SCAN": 35.0, "HISS": 36.0, "r²SCAN": 33.0}}], "electron_capture": {"reaction": "F_O–Y_Al(0) + e⁻ → F_O–Y_Al(-1)", "centre": "neutral", "energy_released_eV": {"HSE06": 1.55, "DD-r²SCAN": 2.31, "HISS": 2.09, "r²SCAN": 1.27}, "barrier_on_the_curves_eV": {"HSE06": 0.0, "DD-r²SCAN": 0.04, "HISS": 0.01, "r²SCAN": 0.03}, "Marcus's_barrier_eV": {"HSE06": 0.01, "DD-r²SCAN": 0.03, "HISS": 0.0, "r²SCAN": 0.03}, "emitted_light_eV": {"DD-r²SCAN": 0.48, "HISS": 0.2}, "absorbed_light_that_frees_the_carrier_eV": {"HSE06": 3.41, "DD-r²SCAN": 4.22, "HISS": 4.03, "r²SCAN": 3.12}, "direct_multiphonon_cross_section_at_300_K_cm²": {"HSE06": 9.5e-14, "DD-r²SCAN": 4e-14, "HISS": 8.8e-14, "r²SCAN": 5.5e-14}, "its_range_among_the_hybrids_in_decades": 0.4, "in_HSE06": {"coupling_eV_per_u½Å": 0.12, "coupling_taken_at": "F_O–Y_Al(-1)", "Sommerfeld_factor_at_300_K": 1.0, "coefficient_at_300_K_cm³_per_s": 1.8e-06, "cross_section_cm²": {"150 K": 1.5e-13, "450 K": 7e-14}, "its_activation_energy_near_300_K_eV": -0.02}}, "hole_capture": {"reaction": "F_O–Y_Al(-1) + h⁺ → F_O–Y_Al(0)", "centre": "attractive", "energy_released_eV": {"HSE06": 6.57, "DD-r²SCAN": 7.84, "HISS": 7.36, "r²SCAN": 5.88}, "barrier_on_the_curves_eV": {"HSE06": "over 2.5", "DD-r²SCAN": "over 2.5", "HISS": "over 2.5", "r²SCAN": "over 2.5"}, "Marcus's_barrier_eV": {"HSE06": "over 2.5", "DD-r²SCAN": "over 2.5", "HISS": "over 2.5", "r²SCAN": 2.49}, "emitted_light_eV": {"HSE06": 4.71, "DD-r²SCAN": 5.93, "HISS": 5.42, "r²SCAN": 4.03}, "its_width_at_0_K_eV": {"HSE06": 0.75, "DD-r²SCAN": 0.77, "HISS": 0.77, "r²SCAN": 0.75}, "absorbed_light_that_frees_the_carrier_eV": {"DD-r²SCAN": 9.67, "HISS": 9.24}, "doubts_on_the_cross_section": "In HSE06 the capture releases over three times its relaxation energy, where one vibration gives far too little, and other routes usually take over. An attractive centre often captures much faster through its hydrogen-like states.", "direct_multiphonon_cross_section_at_300_K_cm²": {"HSE06": "under 1e-24", "DD-r²SCAN": "under 1e-24", "HISS": "under 1e-24", "r²SCAN": "under 1e-24"}, "in_HSE06": {"coupling_eV_per_u½Å": 0.0014, "coupling_taken_at": "F_O–Y_Al(0)", "Sommerfeld_factor_at_300_K": 15.0}}, "agreement_between_methods": {"the_level_lies": {"in the gap's upper half": "HSE06, DD-r²SCAN, HISS and r²SCAN"}, "the_lower_barrier_on_the_curves_is": {"the electron's": "HSE06, DD-r²SCAN, HISS and r²SCAN"}, "the_electron's_capture_is": {"not inverted": "HSE06 and r²SCAN", "inverted": "DD-r²SCAN and HISS"}, "the_hole's_capture_is": {"inverted": "HSE06, DD-r²SCAN, HISS and r²SCAN"}, "range_of_λ_among_the_hybrids_as_percent_of_its_mean": 7}, "atoms_in_HSE06": {"orbital_that_takes_the_carrier": "By Löwdin's projections at x = 0.5 and one k-point, which can make like atoms differ, it has 27% on Al3 (mostly p), 24% on Y1 (mostly d), 12% on Al2 (mostly p) and 7% on O11 (mostly p), and 2% on the half of the atoms that is furthest from the defect.", "bonds_and_near_distances_that_change_most_Å_from_0_to_-1": ["Y1–Al3 3.24 → 3.10", "Al1–O8 1.874 → 1.958", "O12–Al3 1.822 → 1.901", "O10–Y1 3.125 → 3.199", "O11–Y1 3.168 → 3.242", "Al4–O8 1.968 → 1.904", "O9–Al5 1.876 → 1.812"], "columns": "atom | place at x = 0, in Å from the defect's middle | move to x = 1, in Å | moments at x = 0 and 1, in μB | Bader charges likewise", "nearest_atoms": ["F1 | -0.26 1.02 -0.05 | 0.35 0.16 0.24 | 0.09 0.00 | -0.94 -0.93", "Y1 | 0.26 -1.02 0.05 | -0.04 0.07 0.03 | 0.23 0.00 | 2.08 2.05", "Al1 | 0.44 1.86 -1.37 | -0.04 -0.03 0.02 | 0.02 0.00 | 2.59 2.58", "O1 | -0.57 -2.84 -0.50 | 0.01 0.03 0.00 | 0.01 0.00 | -1.66 -1.67", "O2 | 2.27 -0.96 -0.49 | -0.01 0.02 0.00 | 0.01 0.00 | -1.66 -1.67", "O3 | -1.22 -1.02 1.76 | 0.00 -0.02 0.02 | 0.01 0.00 | -1.68 -1.68", "O4 | -1.39 1.79 1.78 | -0.03 0.00 -0.01 | 0.00 0.00 | -1.71 -1.72", "Al2 | -2.19 0.32 0.94 | 0.01 -0.03 -0.11 | 0.08 0.00 | 2.56 2.47", "O5 | -0.40 3.28 -0.50 | -0.04 0.01 -0.02 | 0.00 0.00 | -1.72 -1.72", "O6 | 1.15 0.20 1.80 | 0.07 -0.05 0.07 | 0.00 0.00 | -1.67 -1.67", "O7 | 1.03 -2.41 1.75 | 0.00 -0.01 0.02 | 0.01 0.00 | -1.68 -1.69", "O8 | 2.07 1.59 -0.49 | 0.10 0.02 -0.06 | 0.00 0.00 | -1.72 -1.71", "O9 | -2.77 1.54 -0.42 | -0.09 0.07 0.01 | 0.03 0.00 | -1.74 -1.76", "Al3 | -2.09 0.25 -1.80 | 0.07 0.01 0.09 | 0.23 0.00 | 2.18 1.48", "O10 | 1.23 -2.44 -2.56 | 0.00 0.00 -0.01 | 0.00 0.00 | -1.72 -1.73", "O11 | -2.87 -1.03 -0.45 | -0.10 -0.07 -0.02 | 0.09 0.00 | -1.79 -1.76", "Al4 | 2.80 0.29 -1.77 | 0.00 0.01 0.00 | 0.00 0.00 | 2.59 2.59", "O12 | -3.71 0.39 -2.62 | 0.03 0.01 0.01 | 0.00 0.00 | -1.73 -1.73", "Al5 | -4.43 1.66 -1.28 | -0.01 0.00 -0.01 | 0.00 0.00 | 2.59 2.59"]}, "curves_in_HSE06": {"columns": "x | Q in u½Å | the cell's energy in eV above its own minimum, of F_O–Y_Al(0) | of F_O–Y_Al(-1). Brackets mark a point that the curve leaves out, as one charge's electrons are changing their state there or before it, and a dash one that wasn't obtained.", "points": ["-1.46 | -3.92 | 2.656 | –", "-1.03 | -2.76 | 1.369 | (3.405)", "-0.66 | -1.76 | 0.586 | (2.671)", "-0.31 | -0.83 | 0.136 | (1.980)", "0.00 | 0.00 | 0.000 | 1.305", "0.25 | 0.67 | 0.090 | 0.790", "0.50 | 1.34 | 0.362 | 0.371", "0.75 | 2.01 | 0.818 | 0.097", "1.00 | 2.67 | 1.464 | 0.000", "1.30 | 3.49 | 2.511 | 0.156", "1.59 | 4.26 | 3.785 | 0.614", "1.88 | 5.04 | 5.355 | 1.411", "2.18 | 5.84 | 7.283 | 2.610"]}, "host_crystal": {"primitive_cell_Å": ["-4.7596 0.0000 0.0000", "2.3798 -4.1219 0.0000", "-2.3798 1.3740 4.3321"], "supercell_matrix": [[-2, -3, -1], [0, 2, -1], [3, 0, -1]], "nearest_image_Å": 12.7, "means_over_directions_in_r²SCAN": {"optical_permittivity": 3.1, "static_permittivity": 10.1, "mean_longitudinal_optical_phonon_meV": 108}, "masses_of_one_band_and_valley_in_HSE06": {"electron": {"density_of_states": 0.38, "harmonic_mean": 0.38}, "hole": {"density_of_states": 2.1, "harmonic_mean": 0.9}}}, "notes_on_the_results": {"notes_with_values_in_HSE06_unless_they_name_another_method": ["This F_O–Y_Al(0) lies 0.09 eV above the lowest that was found at that charge, and so is metastable. The level between the two charges' lowest states is at 6.66 eV from the valence band's edge.", "F_O–Y_Al(0) is never the lowest charge (a negative U), by at least 0.34 eV: +1 and -1 are equal at 6.99 eV from the valence band's edge.", "In F_O–Y_Al(-1), F has left its site."]}, "run_times": ["HSE06 relaxation and search for lower electronic states in our DFT code, 4 runs (190 atoms): 18 to 26 s each on one H100.", "HSE06 in our DFT code: both charges' relaxations, the points of both curves, and the searches for lower electronic states (190 atoms): 147 s on one H100.", "HSE06 relaxation of the perfect supercell, and band edges in the primitive cell, in our DFT code (190 atoms): 22 s on one H200.", "HSE06 electron–phonon couplings with the band edges in our DFT code (190 atoms): 121 s on one H100.", "DD-r²SCAN in our DFT code: both charges' relaxations, the points of both curves, and the searches for lower electronic states (190 atoms): 282 s on one H100.", "DD-r²SCAN relaxation of the perfect supercell, and band edges in the primitive cell, in our DFT code (190 atoms): 15 s on one H100.", "HISS in our DFT code: both charges' relaxations, the points of both curves, and the searches for lower electronic states (190 atoms): 225 s on one H100.", "HISS relaxation of the perfect supercell, and band edges in the primitive cell, in our DFT code (190 atoms): 28 s on one H200.", "r²SCAN in our DFT code: both charges' relaxations, the points of both curves, and the searches for lower electronic states (190 atoms): 800 s on 32 vCPUs (AMD EPYC 9755).", "r²SCAN relaxation of the perfect supercell, and band edges in the primitive cell, in our DFT code (190 atoms): 20 s on 32 vCPUs (Intel Xeon)."]}